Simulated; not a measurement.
{"formula": "CrO3", "space_group": "C2/c", "property": "lattice thermal conductivity", "of": {"temperature_K": 600}, "method": {"name": "the phonons' Boltzmann equation by relaxation times, with three-phonon and isotope scattering, and wave-like tunnelling between branches, on forces from r²SCAN+rVV10", "program": "The DFT code and phono3py 4.13, with our own scripts for the force constants", "known_error": "In our tests near 300 K, some in PBEsol, crystals that were too anharmonic for this method or had imaginary modes came out at 0.3 to 4 times the measured value."}, "notes": ["An element's sites are numbered in the order in which the structure lists them.", "Wavevectors q are in the reciprocal axes of the conventional cell.", "The remaining notes are on the crystal's structure and ground state.", "In a chromate or an alkali metal's vanadate, the gap in r²SCAN+rVV10 can be too wide, as four were by 15 to 23% in our tests."], "caution": "Some of these results are doubtful; see the notes after them.", "structure": {"cell": {"a": 9.706, "b": 8.708, "c": 5.738, "beta": 110.39}, "sites": [["Cr", "8f", 0.2136, 0.0931, 0.2355], ["O", "8f", 0.1159, 0.3985, 0.6631], ["O", "8f", 0.1492, 0.0043, 0.4509], ["O", "8f", 0.1515, 0.2612, 0.1923]], "relaxed_in": "r²SCAN+rVV10", "starting_structure": "a calculated one from the Alexandria database"}, "values": {"conductivity_W_per_m_K": null}, "ground_state": {"method": "r²SCAN+rVV10", "program": "dft", "energy_above_hull_meV_per_atom": 55, "magnetic_order": "none"}, "notes_on_the_results": {"notes": ["The conductivity isn't settled, since the fitted force constants give imaginary phonons, among them one of 11i cm⁻¹ at the zone-boundary point q = (1, 0, 0) (in the Brillouin zone of C2/c), moving the atoms mostly along b, with 53% of its kinetic energy on O (27% on O3 and 21% on O2) and 47% on Cr, so the crystal may be unstable at 0 K in this method, though the error from the fit or the k-points can be as large in a soft mode.", "With the imaginary modes simply left out, phono3py gives 1.5 W/(m K) at 600 K, as a mean over directions, with principal values from 0.77 to 2.6. That is by relaxation times and tunnelling, and without four-phonon scattering. It may be far off, and counts as no value. In our test in DFT, five real crystals with modes of up to 110i cm⁻¹ came out at 0.3 to 1.9 times their measured conductivities.", "Its harmonic spectrum, by frozen waves, leaves it unsettled whether any mode is imaginary. The lowest came out at 12i cm⁻¹ at the zone-boundary point q = (1, 0, 0).", "The remaining notes are on the crystal's structure and ground state.", "Another structure of this formula, one from the Materials Project in space group Ama2, lies 12 meV per atom below the crystal."]}, "run_times": {"this_property": ["Drawing of randomly displaced supercells: 2 s on 4 vCPUs (AMD EPYC).", "r²SCAN+rVV10 single point, 90 runs: from 5 s (64 atoms, 4 k-points) to 33 s (80 atoms, 2×2×2 k-mesh) on 16 vCPUs, summing to 22 min.", "r²SCAN DFPT permittivity and Born charges with their ground state (16 atoms, 60 k-points, further k-points of its own for the field's response): 16 s on 16 vCPUs (Intel Xeon).", "phono3py, harmonic phonons, after a fit of force constants to given forces (16 atoms, 450 q-points): 87 s on 16 vCPUs (AMD EPYC).", "phono3py, phonon Boltzmann transport by relaxation times with three-phonon scattering, after a fit of force constants to given forces (16 atoms, 450 q-points): 3.8 min on 16 vCPUs (AMD EPYC).", "Together these used 7.4 vCPU-hours."]}}